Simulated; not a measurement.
{"formula": "CoBO3", "space_group": "R-3c", "property": "point defect", "of": {"defect": "Co vacancy"}, "method": {"name": "HSE06 supercell at one k-point, with the atoms held where r²SCAN left them after a search in PBEsol, and corrected for its size", "program": "VASP 6.6.1, with our DFT code for the band gap and the permittivities, and pydefect 0.10.1 for the correction"}, "notes": ["The host's Co may turn high-spin beside a defect, which wasn't sought, so lower states may have been missed.", "The remaining notes are on the crystal's structure and ground state.", "The gap in r²SCAN is typically 20 to 30% too narrow, by our tests."], "caution": "Some of these results are doubtful; see the notes after them.", "structure": {"cell": {"a": 4.448, "c": 13.652}, "sites": [["Co", "6b", 0, 0, 0], ["B", "6a", 0, 0, 0.25], ["O", "18e", 0.3086, 0, 0.25]], "relaxed_in": "r²SCAN", "starting_structure": "a calculated one from the Open Quantum Materials Database"}, "values": {"stable_charges": null, "transition_levels": null}, "ground_state": {"method": "r²SCAN", "program": "our DFT code", "energy_above_hull_meV_per_atom": 42, "magnetic_order": "none"}, "notes_on_the_results": {"notes": ["Charges from +3 to −3 were calculated, in a supercell of 110 atoms whose images lie 9.5 Å apart. There, at one mean-value k-point, away from Γ, VASP relaxed 43 defect structures with PBEsol, and then, with r²SCAN, the best at each charge that the defect held. A relaxation stops, often at its first step in the second functional, once it is predicted to gain under 4 meV more in the first or 8 meV in the second, and that gain is counted. One that runs out of steps may have up to 50 meV left. The size correction (after Kumagai and Oba) uses a static permittivity of 8.8.", "VASP then ran HSE06 on seven of the defect's structures and on the perfect cell, with the atoms held. Those are the states that were stable in r²SCAN or might become so, and the hybrid hasn't tested any other charge. The valence-band top is the perfect cell's highest level, moved by r²SCAN's step from its k-point to the true top, and the gap of 3.3 eV is HSE06's by our DFT code.", "Its levels in HSE06 aren't settled, since not every run finished soundly.", "Counting from the valence-band top, the study from r²SCAN's energies, in the same gap, has (+1/0) at 1.33 eV; (0/−1) at 1.71 eV; (−1/−2) at 2.13 eV; (−2/−3) at 2.57 eV. Not all of that study's levels are settled.", "These further numbers aren't settled. By HSE06's own states, at +1, 0, −1, −2 and −3, (+1/0) lies 0.58 eV above the valence-band top, (0/−1) lies 0.92 eV above the valence-band top, (−1/−2) lies 1.33 eV above the valence-band top and (−2/−3) lies 1.42 eV below the conduction-band bottom."], "on_the_method": {"known_error": "This sort of defect wasn't checked systematically, but donors' levels deeper than 0.1 eV were 0.3 eV from measured ones on average, and anion vacancies' 0.5 eV."}}, "run_times": {"this_property": ["Our DFT code, r²SCAN single point (10 atoms, 100 k-points): 5 s on 4 vCPUs (Intel Xeon).", "Our DFT code, HSE06 single point with band energies (10 atoms, 200 k-points, bands at 2 k-points): 50 s on 16 vCPUs (Intel Xeon).", "Our DFT code, r²SCAN single point with band energies (10 atoms, 245 k-points, bands at 4 k-points): 5 s on 4 vCPUs (Intel Xeon).", "Our DFT code, r²SCAN DFPT Γ-point phonons, permittivity and Born charges with their ground state (10 atoms, 320 k-points, further k-points of its own for the field's response): 26 s on 16 vCPUs (Intel Xeon).", "pydefect, finite-size charge corrections, 50 runs: 1 to 4 s each on 4 vCPUs, summing to 1.8 min.", "Its runs, timed or not, include those on the perfect crystal, and the semilocal search for the defect's structures."]}}